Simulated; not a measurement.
{"formula": "Na3Sn2ClF6", "space_group": "R-3c", "property": "point defect", "of": {"defect": "Sb on Sn's site"}, "method": {"name": "r²SCAN supercell at one k-point, searched from several starting structures in PBEsol, corrected for its size, and set against HSE06's band edges", "program": "VASP 6.6.1, with our DFT code for the band edges and the permittivity, and pydefect 0.10.1 for the correction"}, "notes": ["Charges from +1 to −1 were calculated, in a supercell of 72 atoms whose images lie 9.9 Å apart. There, at one mean-value k-point, away from Γ, VASP relaxed eight defect structures with PBEsol, and then, with r²SCAN, the best at each charge that the defect held. A relaxation stops, often at its first step in the second functional, once it is predicted to gain under 4 meV more in the first or 8 meV in the second, and that gain is counted. One that runs out of steps may have up to 50 meV left. The size correction (after Kumagai and Oba) uses a static permittivity of 6.1 to 13.3 by axis.", "The remaining notes are on the crystal's structure and ground state.", "The gap of a halide in r²SCAN is typically 25 to 35% too narrow, by our tests."], "caution": "Some of these results are doubtful; see the notes after them.", "structure": {"cell": {"a": 5.722, "c": 42.993}, "sites": [["Na", "6b", 0, 0, 0], ["Na", "12c", 0, 0, 0.1844], ["Sn", "12c", 0, 0, 0.1081], ["Cl", "6a", 0, 0, 0.25], ["F", "36f", 0.0434, 0.418, 0.3069]], "relaxed_in": "r²SCAN", "starting_structure": "a calculated one from the Materials Cloud three-dimensional crystals database, as copied in the data set Massive Atomic Diversity"}, "values": {"host_band_gap_eV": 4.23, "stable_charges": [1, 0, -1], "transition_levels": [{"charges": "+1/0", "above_valence_band_eV": 3.0, "below_conduction_band_eV": 1.23}, {"charges": "0/-1", "above_valence_band_eV": 3.3, "below_conduction_band_eV": 0.93}], "formation_energy_with_fermi_level_at_valence_band_top_eV": {"+1": -1.27, "0": 1.73, "-1": 5.03}, "formation_energy_with_fermi_level_in_mid_gap_eV": 0.85, "growth_for_these_energies": {"favours_the_defect": "most", "chemical_potentials_from_elements_at_0_K_eV": {"Sb": 0.0, "Sn": -0.23}, "in_equilibrium_with": ["elemental Sb", "solid NaCl from the Materials Project", "solid Na₂SnF₆ from the Materials Project"]}, "unpaired_electrons": {"+1": 0, "0": 1, "-1": 0}, "capture_of_a_carrier": {"charge_before": 0, "captures": "hole", "zero_phonon_line_eV": 3.0, "relaxation_energy_eV": 1.45, "mean_phonon_energy_meV": 39, "huang_rhys_factor": null, "classical_barrier_to_nonradiative_capture_eV": 0.42, "emission_peak_if_radiative_eV": 1.55, "emission_width_at_300_K_eV": 0.7}}, "ground_state": {"method": "r²SCAN", "program": "our DFT code", "energy_above_hull_meV_per_atom": 0, "magnetic_order": "none"}, "notes_on_the_results": {"notes": ["Aligned by the mean electrostatic potential, HSE06's valence-band top lies 0.42 eV below r²SCAN's, and its conduction-band bottom 0.16 eV above r²SCAN's, whose gap is 3.65 eV with the supercell's settings. These values leave out spin–orbit coupling, which narrows the ground state's gap by 0.02 eV. Unless it is said below, a deep level stays put while those edges move, so its depth changes by that edge's shift.", "At a charge of +1, it has 3 F at 2.01 Å and 1 Cl at 2.88 Å, where Sn had 3 F at 2.08 Å. At a charge of 0, with one unpaired electron and 57% of the atoms' spin on one Sb, it has 3 F at 2.06 to 2.11 Å and 1 Cl at 2.83 Å, where Sn had 3 F at 2.08 Å, and lies 0.3 Å off the site. At a charge of −1, it has 3 F at 2.06 to 2.56 Å and 1 Cl at 2.77 Å, where Sn had 3 F at 2.08 Å, and lies 0.7 Å off the site.", "At a charge of 0 the defect can capture a hole from the valence-band top, which frees 3.00 eV. The atoms then move, by 9.0 amu^½ Å in mass-weighted distance, and give 1.45 eV to phonons, so the emission peaks at 1.55 eV. Of that relaxation, 0.45 eV is the correction for the cell's size, mostly for the ions' polarisation beyond it. The motion and its forces are only those within the cell. By the forces that set off that motion, the phonons' mean energy is 39 meV, and so the Huang–Rhys factor is 37. That makes the band 0.56 eV wide at half its height in the cold, and 0.70 eV at 300 K. The two states' parabolas cross 0.42 eV up, which is the classical barrier to capture without light. Any error in HSE06's gap passes into these energies. Stiff modes rule the phonons' mean energy, and far softer ones the atoms' motion, so that Huang–Rhys factor can't be trusted. The hole is taken from its band's edge, though by this method it first traps itself in this crystal, by 1.35 eV, which would lower the zero-phonon line by as much. In our tests in GaN, this method's emission peaks were 0.15 to 0.9 eV too low.", "Cl₂ and F₂ are taken as no richer than at 1000 K and 1 bar, and all else is at 0 K. With the Fermi level less than 1.27 eV above the valence-band top its energy is below zero, so it would form until it had pushed the Fermi level back.", "By this method, the last electron at a charge of −1 is bound hardly more deeply, if at all, than one that traps itself in the perfect crystal, which gains 0.79 eV with its self-interaction avoided. So it may belong or pass to the host, and that charge may not be stable. Only the nearest neighbours are listed, so longer bonds may be left out. HSE06 often makes so wide a gap too narrow, by a few tenths of an eV or, in the widest, by over 2 eV, so levels may lie further from one edge or both than is given, and one just inside the true gap may be missed. The edges' error also passes into the formation energies of charged states, and of those with a shallow or localised carrier."], "on_the_method": {"known_error": "Twenty donors' levels were 0.15 eV from measured ones on average, but the seven deeper than 0.1 eV were 0.4 off and the worst 1.4; formation energies were 0.5 eV off for Schottky and Frenkel pairs, nearly all in halides, and a like calculation of neutral oxygen vacancies was 0.8 eV off."}}, "run_times": {"this_property": ["Our DFT code, r²SCAN single point (24 atoms, 32 k-points): 11 s on 4 vCPUs (AMD EPYC).", "Our DFT code, HSE06 single point with band energies (24 atoms, 16 k-points, bands at 2 k-points): 75 s on 16 vCPUs (AMD EPYC).", "Our DFT code, r²SCAN single point with band energies (24 atoms, 50 k-points, bands at 4 k-points): 13 s on 4 vCPUs (AMD EPYC).", "Our DFT code, r²SCAN DFPT Γ-point phonons, permittivity and Born charges with their ground state (24 atoms, 32 k-points, further k-points of its own for the field's response): 70 s on 16 vCPUs (AMD EPYC).", "pydefect, finite-size charge corrections, 9 runs: 2 to 5 s each on 4 vCPUs, summing to 28 s.", "Its runs, timed or not, include those on the perfect crystal, and any on an element, but not those behind its hull of competing phases."]}}